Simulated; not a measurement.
{"formula": "Cs2Ni3S4", "space_group": "P6_3/mmc", "property": "point defect", "of": {"defect": "Cs vacancy"}, "method": {"name": "r²SCAN+rVV10 supercell at one k-point, searched from several starting structures in PBEsol, corrected for its size, and set against HSE06's band edges", "program": "VASP 6.6.1, with our DFT code for the band edges and the permittivity, and pydefect 0.10.1 for the correction"}, "notes": ["Charges from +1 to −1 were calculated, in a supercell of 54 atoms whose images lie 10.1 Å apart. There, at one mean-value k-point, away from Γ, VASP relaxed five defect structures with PBEsol, and then, with r²SCAN+rVV10, the best at each charge that the defect held. A relaxation stops, often at its first step in the second functional, once it is predicted to gain under 4 meV more in the first or 8 meV in the second, and that gain is counted. One that runs out of steps may have up to 50 meV left. The size correction (after Kumagai and Oba) uses a static permittivity of 6.4 to 8.9 by axis.", "The remaining notes are on the crystal's structure and ground state.", "The gap in r²SCAN+rVV10 is typically 20 to 30% too narrow, by our tests."], "caution": "Some of these results are doubtful; see the notes after them.", "values": {"host_band_gap_eV": 2.38, "stable_charges": [1, 0, -1], "transition_levels": [{"charges": "+1/0", "above_valence_band_eV": 0.65, "below_conduction_band_eV": 1.73}, {"charges": "0/-1", "above_valence_band_eV": 0.89, "below_conduction_band_eV": 1.49}], "formation_energy_with_fermi_level_at_valence_band_top_eV": {"+1": 0.11, "0": 0.75, "-1": 1.64}, "formation_energy_with_fermi_level_in_mid_gap_eV": 0.45, "growth_for_these_energies": {"favours_the_defect": "most", "chemical_potentials_from_elements_at_0_K_eV": {"Cs": -2.31}, "in_equilibrium_with": ["solid Ni₃S₄ from the Materials Project"]}, "opposite_growth": {"chemical_potentials_from_elements_at_0_K_eV": {"Cs": -1.2}, "in_equilibrium_with": ["elemental Ni", "solid Cs₂S from the Materials Project"], "adds_to_formation_energy_eV": 1.1}, "unpaired_electrons": {"+1": 0, "0": 1, "-1": 0}}, "structure": {"cell": {"a": 5.81, "c": 14.951}, "sites": [["Cs", "4f", "1/3", "2/3", 0.0877], ["Ni", "6h", 0.8337, 0.6674, 0.25], ["S", "4e", 0, 0, 0.1548], ["S", "4f", "1/3", "2/3", 0.6548]], "relaxed_in": "r²SCAN+rVV10", "starting_structure": "a calculated one from the Materials Project"}, "ground_state": {"method": "r²SCAN+rVV10", "program": "our DFT code", "energy_above_hull_meV_per_atom": 0, "magnetic_order": "none"}, "notes_on_the_results": {"notes": ["Aligned by the mean electrostatic potential, HSE06's valence-band top lies 0.76 eV below r²SCAN+rVV10's, and its conduction-band bottom 0.53 eV above r²SCAN+rVV10's, whose gap is 1.09 eV with the supercell's settings. Unless it is said below, a deep level stays put while those edges move, so its depth changes by that edge's shift.", "At a charge of −1, its 7 nearest S (at first 3.50 to 3.63 Å away) move by under 0.05 Å on average, its 6 nearest Ni (at first 3.79 Å away) move by under 0.05 Å on average, and its 3 nearest Cs (at first 4.26 Å away) move about 0.15 Å inwards. At a charge of 0, with one unpaired electron and 49% of the atoms' spin on six Ni, its 7 nearest S (at first 3.50 to 3.63 Å away) move by under 0.05 Å on average, its 6 nearest Ni (at first 3.79 Å away) move about 0.05 Å outwards, and its 3 nearest Cs (at first 4.26 Å away) move about 0.15 Å inwards. At a charge of +1, its 7 nearest S (at first 3.50 to 3.63 Å away) move by under 0.05 Å on average, its 6 nearest Ni (at first 3.79 Å away) move about 0.05 Å outwards, and its 3 nearest Cs (at first 4.26 Å away) move about 0.15 Å inwards.", "The following capture's numbers are only for information, and aren't settled, since its level may in truth be shallow. At a charge of 0 the defect can capture an electron from the conduction-band bottom, which frees 1.49 eV. The atoms then move, by 2.1 amu^½ Å in mass-weighted distance, and give 0.08 eV to phonons, so the emission peaks at 1.41 eV. They relax too little within the cell for the phonons' energy to be told from noise, but by a classical estimate the band is 0.15 eV wide at half its height at 300 K. As it came, that energy is 19 meV, for a Huang–Rhys factor of 4.2, which is only for information. The two states' parabolas cross 6.2 eV up, which is the classical barrier to capture without light. Any error in HSE06's gap passes into these energies.", "These further numbers aren't settled. At a charge of 0 the search for a trapped hole found one that is bound by 0.58 eV, but only 11% of it lies on its leading atom. The distortion that traps the hole costs 0.12 eV, so that its light would peak at 1.68 eV.", "With the Fermi level less than 0.74 eV below the conduction-band bottom its energy is below zero, so it would form until it had pushed the Fermi level back.", "The level (+1/0) lies inside r²SCAN's own valence band, and would leave the gap if it moved with that edge to HSE06's. The depth of the level (0/−1) is nearly all the valence-band top's move to HSE06's and the size correction, so it may in truth be shallow.", "Another form of this crystal is 3 meV per atom lower, so this one may be unstable to a distortion that this supercell can't hold."], "on_the_method": {"known_error": "This sort of defect wasn't checked systematically, but donors' levels deeper than 0.1 eV were 0.4 eV from measured ones on average, and anion vacancies' 0.6 eV; formation energies were 0.5 eV off for Schottky and Frenkel pairs, nearly all in halides, and a like calculation of neutral oxygen vacancies was 0.8 eV off."}}, "run_times": {"this_property": ["Our DFT code, r²SCAN single point, 2 runs (18 atoms): 14 s (32 k-points) and 19 s (147 k-points) on 4 vCPUs (AMD EPYC).", "Our DFT code, r²SCAN single point with band energies, 3 runs (18 atoms, 32 k-points): from 10 s (bands at 33 k-points) to 11 s (bands at 42 k-points) on 16 vCPUs (AMD EPYC), summing to 31 s.", "Our DFT code, HSE06 single point with band energies (18 atoms, 50 k-points, bands at 3 k-points): 3.4 min on 16 vCPUs (AMD EPYC).", "Our DFT code, r²SCAN single point with band energies (18 atoms, 50 k-points, bands at 4 k-points): 12 s on 4 vCPUs (AMD EPYC).", "Our DFT code, r²SCAN DFPT Γ-point phonons, permittivity and Born charges with their ground state (18 atoms, 81 k-points, further k-points of its own for the field's response): 85 s on 16 vCPUs (AMD EPYC).", "pydefect, finite-size charge corrections, 14 runs: 2 to 3 s each on 4 vCPUs (AMD EPYC), summing to 34 s.", "Its runs, timed or not, include those on the perfect crystal, and any on an element, but not those behind its hull of competing phases."]}}